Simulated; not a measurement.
{"formula": "Ni2MnGa", "space_group": "I4/mmm", "property": "phonon spectrum", "method": {"name": "harmonic phonons by finite displacements in r²SCAN", "program": "The DFT code for the forces and phonopy 4.13 for the interpolation, with our own scripts for the force constants and sums", "known_error": "In our tests on crystals that r²SCAN makes magnetic metals, the highest optical frequency at Γ, without any longitudinal shift, was typically 4% from the measured one and at worst 19% (12 crystals), but it gave a stable ferromagnet (hcp Co) a large imaginary mode in two programs."}, "notes": ["The force constants are from frozen waves at 10 distinct wavevectors, on a superlattice that is at least 10 Å across.", "The electrons are smeared by 0.15 eV, which weakens any anomaly that comes from the Fermi surface.", "The sums over the modes are given whether or not the crystal survives to each temperature, and leave out anharmonicity, thermal expansion, the electrons' part and the spins' part.", "The k-points can move a metal's low modes far: in our tests a denser mesh raised one by half in one metal, and made a large imaginary one real in another.", "An instability that the Fermi surface causes between the calculated wavevectors could be missed, as could a weak one to a uniform strain.", "The Debye temperature is that of a Debye spectrum with the same mean frequency, and can lie far from the usual one, which rests on the sound waves.", "The dispersion's lines are in the reciprocal axes of the conventional cell, and run from Γ up to the wave that doubles the primitive cell. A point with * is interpolated, which is least sure for the lowest branches, and can make a real mode imaginary.", "Wavevectors q are in the reciprocal axes of the conventional cell.", "The remaining notes are on the crystal's structure and ground state.", "r²SCAN can give a metal moments that are too large, or that the real one lacks, and can choose the wrong order."], "structure": {"cell": {"a": 3.88, "c": 6.371}, "sites": [["Ni", "4d", 0, 0.5, 0.25], ["Mn", "2a", 0, 0, 0], ["Ga", "2b", 0, 0, 0.5]], "relaxed_in": "r²SCAN", "starting_structure": "a calculated one from the Materials Project"}, "values": {"has_imaginary_modes": false, "highest_frequency_cm-1": 289, "optical_frequencies_at_gamma_cm-1": [179, 188, 215, 215, 216, 216, 257, 257, 269], "frequencies_at_zone_boundary_cm-1": {"q = (1/2, 1/2, 0)": [81, 103, 155, 165, 186, 188, 191, 195, 216, 265, 273, 289], "q = (1/2, 0, 1/2)": [109, 118, 146, 146, 170, 182, 219, 226, 234, 245, 253, 261], "q = (0, 0, 1)": [158, 158, 167, 167, 168, 181, 181, 181, 207, 240, 281, 281]}, "dispersion_cm-1": {"(ζ, 0, 0)": {"ζ = 0": [0, 0, 0, 179, 188, 215, 215, 216, 216, 257, 257, 269], "ζ = 1/4*": [66, 79, 113, 151, 156, 207, 215, 223, 235, 255, 259, 262], "ζ = 1/2": [115, 119, 130, 145, 188, 201, 201, 211, 227, 257, 257, 260], "ζ = 3/4*": [126, 147, 152, 172, 174, 181, 184, 207, 221, 248, 268, 274], "ζ = 1": [158, 158, 167, 167, 168, 181, 181, 181, 207, 240, 281, 281]}, "(ζ, ζ, 0)": {"ζ = 0": [0, 0, 0, 179, 188, 215, 215, 216, 216, 257, 257, 269], "ζ = 1/8*": [49, 57, 80, 163, 166, 212, 214, 222, 230, 255, 262, 265], "ζ = 1/4": [95, 110, 132, 137, 149, 197, 203, 219, 240, 256, 260, 273], "ζ = 3/8*": [97, 111, 140, 155, 167, 193, 199, 203, 223, 262, 269, 284], "ζ = 1/2": [81, 103, 155, 165, 186, 188, 191, 195, 216, 265, 273, 289]}, "(0, 0, ζ)": {"ζ = 0": [0, 0, 0, 179, 188, 215, 215, 216, 216, 257, 257, 269], "ζ = 1/4*": [49, 49, 63, 184, 186, 197, 197, 226, 226, 260, 260, 269], "ζ = 1/2": [95, 95, 117, 180, 180, 181, 196, 220, 220, 265, 269, 269], "ζ = 3/4*": [135, 135, 157, 168, 168, 176, 201, 201, 204, 251, 278, 278], "ζ = 1": [158, 158, 167, 167, 168, 181, 181, 181, 207, 240, 281, 281]}}, "density_of_states": {"bin_width_cm-1": 20, "percent_of_modes": [0, 0, 1, 2, 4, 6, 7, 11, 11, 13, 13, 8, 8, 16, 1]}, "mean_frequency_cm-1": 192, "mean_frequency_by_element_cm-1": {"Ni": 187, "Mn": 215, "Ga": 177}, "debye_temperature_of_the_mean_frequency_K": 368, "widest_gap_cm-1": 0, "zero_point_energy_meV_per_atom": 35.6, "vibrational_free_energy_meV_per_atom": {"50 K": 35, "100 K": 33, "200 K": 18, "298 K": -7, "600 K": -128, "1000 K": -346}, "vibrational_entropy_J_per_K_mol_atoms": {"50 K": 1.6, "100 K": 7.9, "200 K": 20.3, "298 K": 29.2, "600 K": 45.9, "1000 K": 58.5}, "isochoric_heat_capacity_J_per_K_mol_atoms": {"50 K": 4.5, "100 K": 13.9, "200 K": 21.2, "298 K": 23.1, "600 K": 24.5, "1000 K": 24.8}, "isochoric_specific_heat_at_298_K_J_per_g_K": 0.382, "mean_on_site_force_constant_N_per_m": {"Ni": 131, "Mn": 161, "Ga": 140}, "rms_displacement_along_one_axis_at_298_K_Å": {"Ni": 0.075, "Mn": 0.071, "Ga": 0.072}, "rms_displacement_along_one_axis_at_0_K_Å": {"Ni": 0.042, "Mn": 0.041, "Ga": 0.039}, "rms_displacement_by_axis_at_298_K_Å": {"Ni": {"c": 0.08, "perpendicular to c": 0.072}, "Mn": {"c": 0.075, "perpendicular to c": 0.069}, "Ga": {"c": 0.078, "perpendicular to c": 0.069}}}, "ground_state": {"method": "r²SCAN", "program": "dft", "energy_above_hull_meV_per_atom": 0, "magnetic_order": "ferromagnetic"}, "notes_on_the_results": {"notes": ["The zone's boundary is listed only where a wave doubles the cell. The softest mode there has 44% of its kinetic energy on Ni, 37% on Ga and 20% on Mn. Ga moves furthest.", "The spectrum has no gap wider than 6 cm⁻¹.", "The forces are those of its calculated ferromagnetic order at 0 K."]}, "run_times": {"this_property": ["r²SCAN single point, 29 runs (spin-polarised): from 27 s (4 atoms, 3,072 k-points) to 3.5 min (16 atoms, 768 k-points) on 16 vCPUs (AMD EPYC), summing to 55 min.", "phonopy, phonon spectrum and thermal properties from given force constants (4 atoms): 2 s on 4 vCPUs (Intel Xeon).", "phonopy, phonon density of states from given force constants (4 atoms): 2 s on 4 vCPUs (Intel Xeon).", "phonopy, phonon dispersion from given force constants (4 atoms): 2 s on 4 vCPUs (Intel Xeon).", "Together these used 15 vCPU-hours."]}}